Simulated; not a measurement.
{"formula": "HfFe4B", "space_group": "P6/mmm", "property": "Bader charges", "method": {"name": "r²SCAN, with Bader's analysis of the density", "program": "our DFT code", "known_error": "In our tests on over 100 crystals, our DFT code's and VASP's mean charges of an element differed by 0.01 e in the median, and by about 0.3 e at most, in perchlorates, where our DFT code's match a calculation with all the electrons."}, "notes": ["Sites are numbered by element in the order of the structure's list, and are given only where an element's atoms differ by 0.05 e or more.", "A Bader charge is not an oxidation state: in a salt it's usually smaller, and in an alloy it also counts how the atoms share the space.", "Our own script averages the atoms' charges, and gives any maximum of the density on a bond between two like atoms of a non-metal or metalloid to those atoms.", "Electrons between the atoms, as in an electride, count as an atom's unless the density has a maximum there.", "The values leave out spin–orbit coupling.", "The remaining notes are on the crystal's structure and ground state.", "r²SCAN puts the magnetic metals Cr, Fe and Co too low in energy beside many of their compounds, so one that has been made can seem unstable, most of all where that element is among its competing phases.", "r²SCAN can give a metal moments that are too large, or that the real one lacks, and can choose the wrong order."], "caution": "The crystal's structure or ground state is in some doubt; see the notes after the results.", "values": {"mean_charges_e": {"Hf": 1.65, "Fe": -0.21, "B": -0.82}, "charges_of_unlike_sites_e": {"Fe1": -0.35, "Fe2": -0.16}, "mean_basin_volumes_Å3": {"Hf": 13.9, "Fe": 12.4, "B": 9.0}}, "structure": {"cell": {"a": 4.892, "c": 7.007}, "sites": [["Hf", "1a", 0, 0, 0], ["Hf", "1b", 0, 0, 0.5], ["Fe", "2c", "1/3", "2/3", 0], ["Fe", "6i", 0.5, 0, 0.2839], ["B", "2d", "1/3", "2/3", 0.5]], "relaxed_in": "r²SCAN", "starting_structure": "a calculated one from the Alexandria database"}, "ground_state": {"method": "r²SCAN", "program": "our DFT code", "energy_above_hull_meV_per_atom": 155, "magnetic_order": "ferromagnetic", "kind_of_order_is_decided_in_this_method": false}, "notes_on_the_results": {"notes": ["The remaining notes are on the crystal's structure and ground state.", "The magnetic order is undecided, since the lowest states are too close to rank with confidence."]}, "run_times": {"this_property": ["Our DFT code, r²SCAN single point with Bader charges (12 atoms, 800 k-points, spin-polarised): 38 s on 16 vCPUs (Intel Xeon)."]}}